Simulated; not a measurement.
{"formula": "Zn3Ga", "space_group": "P2_1/m", "property": "optical response and colour of a metal", "method": {"name": "r²SCAN", "program": "dft", "known_error": "In our tests on 21 metals, its reflectance near 633 nm missed the measured one by 4 percentage points in the median, but by 19 to 28 in copper, TiN and AuAl₂, and in an earlier test by 38 in VN."}, "notes": ["The spectrum is that of independent particles, without local fields or spin–orbit coupling. The free electrons' damping isn't calculated, but taken as 0.1 eV. The transitions between bands are smeared by 0.1 eV, and their lifetimes, which would smooth peaks and dips, are left out.", "A reflectance is a flat surface's at normal incidence, and the colour is that of its mirror reflection in daylight. They and ε are means over polarisations. The film is free-standing and has that mean ε, and the sunlight is AM1.5G. The sphere is far smaller than the wavelength, and a value for a range is a mean over photon energy.", "The lowest plasmon is taken as the first energy at which ε₁ rises through zero with an ε₂ under 2, or under 5 if that zero is sharp. The strongest peak of energy loss can lie far higher. Over 8 eV ε₁ often grazes zero, so the plasmon can be many eV wide, and another zero could have counted. Its energy hasn't been tested against measurement."], "values": {"unscreened_plasma_energy_of_free_electrons_eV": 9.06, "least_unscreened_plasma_energy_over_polarisations_eV": 6.55, "polarisation_of_plasmon_and_onset": "in the direction in which the crystal conducts best", "lowest_plasmon_eV": 12.64, "interband_onset_eV": null, "reflectance_percent": {"450 nm": 80, "550 nm": 76, "633 nm": 76, "650 nm": 76}, "permittivity_at_633_nm": {"ε1": -19, "ε2": 40}, "interband_ε2": {"0.5 eV": 52, "0.75 eV": 40, "1 eV": 26, "1.25 eV": 24, "1.5 eV": 29, "2 eV": 37, "3 eV": 15, "5 eV": 2.1}, "plasmonic_quality_−ε1/ε2_at_633_nm": 0.47, "colour_CIELAB": {"L*": 90, "a*": 1, "b*": -3, "C*": 3}, "sunlight_absorbed_by_an_opaque_piece_percent": 21, "daylight_through_a_10_nm_film_percent": 10, "width_of_hyperbolic_range_eV": 0.0, "absorption_of_a_small_sphere_in_water_um2_per_um3": {"400 to 700 nm": 5.5, "700 to 1350 nm": 2.6}, "mean_interband_ε2_from_800_to_2500_nm": 33}, "structure": {"cell": {"a": 4.992, "b": 3.757, "c": 6.654, "beta": 90.07}, "sites": [["Zn", "2e", 0.1237, 0.25, 0.1412], ["Zn", "2e", 0.1247, 0.25, 0.6147], ["Zn", "2e", 0.6258, 0.25, 0.6168], ["Ga", "2e", 0.6252, 0.25, 0.1365]], "relaxed_in": "r²SCAN", "starting_structure": "a calculated one from the Open Quantum Materials Database"}, "ground_state": {"method": "r²SCAN", "program": "dft", "energy_above_hull_meV_per_atom": 53, "magnetic_order": "none"}, "notes_on_the_results": {"notes": ["The free electrons' plasma energy is 9.06 eV (10.2 along c, 9.9 along b and 6.6 along a). The plasmon is given for light polarised in the direction in which the crystal conducts best. With the transitions between bands, the lowest plasmon lies at 12.64 eV, where that polarisation's ε₁ rises through zero and ε₂, with the free electrons' part, is 0.52.", "Up to 8 eV, the mean ε₂ of the transitions between bands has a local peak of 40 at 1.9 eV. For light polarised in the direction in which the crystal conducts best, the ε₂ of the transitions between bands is already over 1 at 0.3 eV, the lowest energy that is looked at, so no onset is given. A clear window, in which it stays under 1 just above the plasmon, is looked for only where the plasmon lies under 5 eV.", "At 633 nm, by axis, ε is −33 + 24i nearly perpendicular to the ab plane, −32 + 37i along b and 8.9 + 57i at 3° from a. Depending on the polarisation, the reflectance runs from 67 to 83%, a contrast of 15 points by the unrounded values.", "The absorption of a small sphere of it in water has no strong, clear peak between 0.5 and 5 eV, but rises to 50 μm² per μm³ by 5 eV. The sphere's plasmon needs ε₁ near −3.5 and a small ε₂.", "From 1.22 eV to 2.09 eV, ε₁ is negative for one polarisation and positive for another. But to count as hyperbolic it has to be larger in size than ε₂ in both, and no such range is 0.05 eV wide. Within that stretch it comes nearest at 1.64 eV, where ε is −38 + 33i along c and 23 + 32i along a."]}, "run_times": {"this_property": ["r²SCAN single point with independent-particle optics (8 atoms, 480 k-points, 240-point k-mesh for the optics, 91 bands, k·p interpolation between the k-points): 2.0 min on 4 vCPUs (Intel Xeon)."]}}